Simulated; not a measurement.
{"formula": "AuSbOS", "space_group": "P2_1", "property": "relaxed structure and formation energy", "method": {"name": "r²SCAN", "program": "our DFT code", "known_error": "On compounds other than oxides and halides in our tests, it missed measured formation enthalpies by 0.06 eV per atom and volumes by 1.6% on average. Its competing phases and elements may have used any of our builds. Put on one zero, their energies agreed within 0.13 meV per atom in nine of ten, but about one magnetic run in fifty ended in another state."}, "notes": ["The values with spin–orbit coupling rest on a further run, with no atom moved. All the others leave it out. In our tests on six compounds, our DFT code and VASP differed by 0.01 eV per atom on average in the coupling's effect on the formation energy.", "The hull is built from a list of measured and predicted phases of these elements, in the same method. Most of those were relaxed by a learned potential and then loosely by DFT, which in a few left the potential's cell as it was.", "In our tests the cohesive energies of 22 transition metals missed by 0.4 eV per atom on average, and a compound carries its elements' errors in proportion.", "A label such as Au1 counts that element's sites, in the structure's order.", "Our list of phases has no other structure of this formula, so none was compared.", "In our tests on compounds of Rh, Ir, Pd, Pt or Au with oxygen or a halogen, the gap in r²SCAN was typically 30 to 50% narrower than HSE06's, which may itself be too wide.", "With spin–orbit coupling a gap in r²SCAN is usually too narrow, so it needn't be nearer the real one than the gap without."], "caution": "Some of these results are doubtful; see the notes after them.", "values": {"formation_energy_eV_per_atom": -0.644, "energy_above_hull_meV_per_atom": 49, "cohesive_energy_eV_per_atom": 3.58, "band_gap_eV": 2.24, "gap_is_direct": true, "least_direct_gap_eV": 2.24, "density_g_per_cm3": 6.34, "volume_Å3_per_atom": 24.03, "magnetic_order": "none", "formation_energy_with_spin_orbit_eV_per_atom": -0.627, "band_gap_with_spin_orbit_eV": 2.08, "least_direct_gap_with_spin_orbit_eV": 2.1, "dimensions_of_bonding": 3, "is_polar": true, "nearest_neighbours_Å": {"Sb–O": 1.96, "Au–S": 2.29}, "neighbours": {"Au1 and Au2": "2 S at 2.29 to 2.31 Å (163 to 170° apart) [more S from 3.38 Å]", "Sb1": "4 O (3 at 1.96 to 2.09 and 1 at 2.37 Å) [SbO₄, all to one side, with angles of 72 to 147°]", "Sb2": "1 O at 1.98 Å and 3 S (1 at 2.51, 1 at 2.53 and 1 at 3.26 Å) [SbOS₂ trigonal pyramid; 2 more O at 3.10 to 3.25 Å]", "O1": "3 Sb (1 at 2.01, 1 at 2.09 and 1 at 2.37 Å, the nearest two 110° apart)", "O2": "2 Sb at 1.96 and 1.98 Å (130° apart)", "S1": "2 Au at 2.29 and 2.31 Å and 1 Sb at 2.51 Å", "S2": "2 Au at 2.31 Å and 2 Sb at 2.53 and 3.26 Å"}, "shortest_distances_of_other_pairs_Å": {"Au–Au": 3.14, "Sb–Sb": 3.36, "Au–Sb": 3.36}, "lowest_mixture_of_other_formulas": [{"formula": "Au2S", "space_group": "Pn-3m", "share_of_atoms": 0.375, "formation_energy_eV_per_atom": -0.112, "structure_is_from": "the Materials Project"}, {"formula": "Sb2O3", "space_group": "Fd-3m", "share_of_atoms": 0.312, "formation_energy_eV_per_atom": -1.406, "structure_is_from": "the Materials Project"}, {"formula": "Sb2OS2", "space_group": "P-1", "share_of_atoms": 0.312, "formation_energy_eV_per_atom": -0.678, "structure_is_from": "the Materials Project"}], "energy_above_that_mixture_meV_per_atom": 49}, "structure": {"cell": {"a": 6.814, "b": 4.277, "c": 13.51, "beta": 102.5}, "sites": [["Au", "2a", 0.0589, 0, 0.1747], ["Au", "2a", 0.3298, 0.2059, -0.0047], ["Sb", "2a", 0.0282, 0.2358, 0.4083], ["Sb", "2a", 0.4317, 0.3714, 0.7138], ["O", "2a", 0.0142, 0.2018, 0.5553], ["O", "2a", 0.2629, 0.7151, 0.6438], ["S", "2a", 0.2046, 0.1693, 0.8225], ["S", "2a", 0.3538, 0.2556, 0.1675]], "relaxed_in": "r²SCAN", "before_relaxation": {"source": "a calculated one from the Open Quantum Materials Database", "space_group": "P2_1", "cell": {"a": 6.024, "b": 5.459, "c": 11.212, "beta": 99.29}, "sites": [["Au", "2a", 0.0954, 0, 0.1969], ["Au", "2a", 0.3646, 0.2235, 0.0128], ["Sb", "2a", 0.0065, 0.3067, 0.4089], ["Sb", "2a", 0.4347, 0.3145, 0.6611], ["O", "2a", 0.2036, 0.0695, 0.5291], ["O", "2a", 0.2242, 0.5406, 0.5448], ["S", "2a", 0.1821, 0.2037, 0.8139], ["S", "2a", 0.4346, 0.2357, 0.2233]]}}, "notes_on_the_results": {"notes": ["DFT reaches this structure both by itself and after a learned potential has taken the relaxation's first steps. No distortion of lower symmetry was looked for, except any that an order of spins or orbitals brings, so the crystal may be unstable against one.", "The crystal's relaxation moved far from the starting structure.", "Through its 4 O, Sb1 shares edges with 2 Sb, and corners with 3 Sb (Sb–O–Sb 130 to 147°). Through its 1 O and 3 S, Sb2 shares corners with 3 Sb (Sb–O/S–Sb 94 to 130°). That count leaves out Au.", "The formation energy is relative to fcc Au, rhombohedral Sb, O₂ molecules and orthorhombic S₈.", "No moments survive from a start with parallel spins.", "The band gap is direct, at a point near k = (0.03, 0, 0.33). Here k is in the reciprocal axes of the conventional cell."]}, "run_times": {"relaxation_and_ground_state": ["The learned potential PET-MAD, first guess at the structure, which DFT may not use (16 atoms): 14 s on 4 vCPUs (AMD EPYC).", "Our DFT code, r²SCAN single point, 3 runs (16 atoms): from 11 s (18 k-points) to 33 s (24 k-points, spin-polarised) on 4 vCPUs (AMD EPYC), summing to 75 s.", "Our DFT code, r²SCAN single point (16 atoms, 120 k-points): 16 s on 16 vCPUs (AMD EPYC).", "Our DFT code, r²SCAN relaxation, 4 runs (16 atoms): from 8 s (36 k-points, 2 steps) to 41 s (24 k-points, 21 steps) on 16 vCPUs (AMD EPYC), summing to 99 s.", "Our DFT code, r²SCAN relaxation, 2 runs (16 atoms, 18 k-points): 15 s (2 steps) and 42 s (11 steps) on 4 vCPUs (AMD EPYC).", "Our DFT code, r²SCAN single point with band energies, 3 runs (16 atoms, 36 k-points): from 11 s (bands at 42 k-points) to 17 s (bands at 68 k-points) on 16 vCPUs (AMD EPYC), summing to 44 s.", "Our DFT code, r²SCAN+SOC single point with band energies, 2 runs (16 atoms, 18 k-points): 21 s (bands at 13 k-points) and 28 s (with a search for the band edges over many further k-points) on 16 vCPUs (AMD EPYC).", "Together these used 65 vCPU-minutes."]}}